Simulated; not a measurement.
{"series": "Ru adatoms on metals' close-packed faces", "what_changes": "the substrate's metal", "about": "These values are gathered from the members' own records, and the series may have further members that aren't given here. A pair of members is compared in the methods that have both. The methods disagree on it if two put it in opposite orders, each by more than any stated margin, and it's otherwise too close to tell if one is within that margin. Signs are counted likewise. A percentage is null where the mean size is within the margin. Agreement between methods doesn't show that they're right.", "quantities": [{"quantity": "barrier for hopping, in the easiest direction, in eV", "methods_and_checks": ["Plane-wave PAW in the DFT code. Sites and paths were searched on a learned potential that was corrected to each member's first method, and were converged in every semilocal one, while any hybrid's values are single points. A barrier for hopping is the highest saddle on the lowest route that was found from the adatom's lowest site to a copy of it, less that site's energy. On flat faces, mostly of metals, r²SCAN+rVV10's barriers have a median error of 26% against 87 measurements, which misses our mark of 20%."], "members": [{"member": "Mg(0001)", "note": "Its own record lists a doubt, and the adatom is only metastable on the surface. A rearranged structure has an adsorption energy of -4.47 eV in r²SCAN+rVV10.", "r²SCAN+rVV10": 0.134, "RPBE": 0.133}, {"member": "Ti(0001)", "note": "Its own record lists a doubt.", "PBEsol": 0.325, "r²SCAN+rVV10": 0.208, "RPBE": 0.263}, {"member": "Co(0001)", "RPBE": 0.117, "r²SCAN+rVV10": 0.066}, {"member": "fcc Co(111)", "RPBE": 0.106, "r²SCAN+rVV10": 0.036}, {"member": "Ni(111)", "RPBE": 0.075, "r²SCAN+rVV10": 0.083}, {"member": "Cu(111)", "r²SCAN+rVV10": 0.021, "PBEsol": 0.017, "RPBE": 0.011}, {"member": "Zn(0001)", "note": "Its own record lists a doubt.", "r²SCAN+rVV10": 0.676, "PBEsol": 0.803, "RPBE": 0.917}, {"member": "Ru(0001)", "note": "Its own record lists a doubt.", "r²SCAN+rVV10": 0.437, "PBEsol": 0.582, "RPBE": 0.524}, {"member": "Rh(111)", "note": "Its own record lists a doubt.", "PBEsol": 0.228, "r²SCAN+rVV10": 0.14, "RPBE": 0.179}, {"member": "Pd(111)", "note": "Its own record lists a doubt.", "PBEsol": 0.098, "r²SCAN+rVV10": 0.112, "RPBE": 0.11}, {"member": "Ag(111)", "r²SCAN+rVV10": 0.042, "PBEsol": 0.034, "RPBE": 0.017}, {"member": "Hf(0001)", "note": "Its own record lists a doubt.", "PBEsol": 0.381, "r²SCAN+rVV10": 0.244, "RPBE": 0.29}, {"member": "Re(0001)", "r²SCAN+rVV10": 0.512, "PBEsol": 0.562, "RPBE": 0.532}, {"member": "Os(0001)", "note": "Its own record lists a doubt.", "r²SCAN+rVV10": 0.482, "PBEsol": 0.658, "RPBE": 0.582}, {"member": "Ir(111)", "note": "Its own record lists a doubt.", "r²SCAN+rVV10": 0.247, "PBEsol": 0.354, "RPBE": 0.278}, {"member": "Pt(111)", "note": "Its own record lists a doubt.", "r²SCAN+rVV10": 0.251, "PBEsol": 0.269, "RPBE": 0.246}, {"member": "Au(111)", "r²SCAN+rVV10": 0.086, "PBEsol": 0.099, "RPBE": 0.073}], "agreement": {"margin": 0.02, "RPBE against r²SCAN+rVV10": {"on_each_member's_sign": {"agree": 15, "disagree": 0, "too_close_to_tell": 2}, "on_each_pair's_order": {"agree": 116, "disagree": 3, "too_close_to_tell": 17}, "mean_difference": 0.0398, "mean_absolute_difference_as_percent_of_the_mean_size": 21.3, "mean_absolute_difference_in_changes_between_members_as_percent_of_their_mean_size": 30.2}, "PBEsol against r²SCAN+rVV10": {"on_each_member's_sign": {"agree": 12, "disagree": 0, "too_close_to_tell": 1}, "on_each_pair's_order": {"agree": 70, "disagree": 2, "too_close_to_tell": 6}, "mean_difference": 0.0732, "mean_absolute_difference_as_percent_of_the_mean_size": 29.0, "mean_absolute_difference_in_changes_between_members_as_percent_of_their_mean_size": 33.7}}}, {"quantity": "adsorption energy, in eV", "methods_and_checks": ["Plane-wave PAW in the DFT code. Sites and paths were searched on a learned potential that was corrected to each member's first method, and were converged in every semilocal one, while any hybrid's values are single points. An adsorption energy is from the clean slab and the free atom, and is negative where the atom binds. Against 26 measured adsorption energies of metal atoms, nearly all on metals, r²SCAN+rVV10's median error is 26% (0.53 eV; always guessing the measured median gives 15%), and it binds too strongly in 21. That misses our mark of 10%."], "members": [{"member": "Mg(0001)", "note": "Its own record lists a doubt, and the adatom is only metastable on the surface. A rearranged structure has an adsorption energy of -4.47 eV in r²SCAN+rVV10.", "r²SCAN+rVV10": -3.277, "PBEsol": -4.184, "RPBE": -3.094}, {"member": "Ti(0001)", "note": "Its own record lists a doubt.", "PBEsol": -7.965, "r²SCAN+rVV10": -6.458, "RPBE": -6.37}, {"member": "Co(0001)", "RPBE": -4.182, "r²SCAN+rVV10": -4.922}, {"member": "fcc Co(111)", "RPBE": -4.281, "r²SCAN+rVV10": -5.162}, {"member": "Ni(111)", "RPBE": -3.971, "r²SCAN+rVV10": -4.623}, {"member": "Cu(111)", "r²SCAN+rVV10": -3.453, "PBEsol": -3.868, "RPBE": -2.733}, {"member": "Zn(0001)", "note": "Its own record lists a doubt.", "r²SCAN+rVV10": -3.793, "PBEsol": -4.882, "RPBE": -3.75}, {"member": "Ru(0001)", "note": "Its own record lists a doubt.", "r²SCAN+rVV10": -5.267, "PBEsol": -6.246, "RPBE": -4.788}, {"member": "Rh(111)", "note": "Its own record lists a doubt.", "PBEsol": -5.356, "r²SCAN+rVV10": -4.591, "RPBE": -3.979}, {"member": "Pd(111)", "note": "Its own record lists a doubt.", "PBEsol": -4.787, "r²SCAN+rVV10": -4.27, "RPBE": -3.524}, {"member": "Ag(111)", "r²SCAN+rVV10": -2.679, "PBEsol": -3.047, "RPBE": -1.958}, {"member": "Hf(0001)", "note": "Its own record lists a doubt.", "PBEsol": -7.692, "r²SCAN+rVV10": -6.545, "RPBE": -6.224}, {"member": "Re(0001)", "r²SCAN+rVV10": -5.625, "PBEsol": -6.589, "RPBE": -5.161}, {"member": "Os(0001)", "note": "Its own record lists a doubt.", "r²SCAN+rVV10": -5.634, "PBEsol": -6.595, "RPBE": -5.166}, {"member": "Ir(111)", "note": "Its own record lists a doubt.", "r²SCAN+rVV10": -4.949, "PBEsol": -5.672, "RPBE": -4.303}, {"member": "Pt(111)", "note": "Its own record lists a doubt.", "r²SCAN+rVV10": -4.816, "PBEsol": -5.271, "RPBE": -4.066}, {"member": "Au(111)", "r²SCAN+rVV10": -3.263, "PBEsol": -3.746, "RPBE": -2.561}], "agreement": {"margin": 0.02, "all methods": {"on_each_member's_sign": {"agree": 17, "disagree": 0}, "on_each_pair's_order": {"agree": 128, "disagree": 5, "too_close_to_tell": 3}}, "RPBE against r²SCAN+rVV10": {"on_each_member's_sign": {"agree": 17, "disagree": 0}, "on_each_pair's_order": {"agree": 129, "disagree": 4, "too_close_to_tell": 3}, "mean_difference": 0.542, "mean_absolute_difference_as_percent_of_the_mean_size": 11.6, "mean_absolute_difference_in_changes_between_members_as_percent_of_their_mean_size": 21.7}, "PBEsol against r²SCAN+rVV10": {"on_each_member's_sign": {"agree": 14, "disagree": 0}, "on_each_pair's_order": {"agree": 85, "disagree": 4, "too_close_to_tell": 2}, "mean_difference": -0.806, "mean_absolute_difference_as_percent_of_the_mean_size": 17.5, "mean_absolute_difference_in_changes_between_members_as_percent_of_their_mean_size": 26.7}}}]}